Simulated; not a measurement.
{"formula": "Bi6GeTe10", "space_group": "R-3m", "property": "relaxed structure and formation energy", "method": {"name": "r²SCAN+rVV10", "program": "dft", "known_error": "On layered crystals in our tests, it missed measured formation enthalpies by 0.08 eV per atom and volumes by 1.9% on average. Its competing phases and elements may have used one too. Put on one zero, their energies agreed within 0.13 meV per atom in nine of ten, but about one magnetic run in fifty ended in another state."}, "notes": ["The hull is built from a list of measured and predicted phases of these elements, in the same method. Most of those were relaxed by a learned potential and then loosely by DFT, which in a few left the potential's cell as it was.", "Without spin–orbit coupling, which lowers free atoms of Tl, Pb, Bi and Po, the cohesive energy is too high.", "A label such as Bi1 counts that element's sites, in the structure's order.", "The formation energy is relative to rhombohedral Bi, diamond Ge and trigonal Te.", "Our list of phases has no other structure of this formula, so none was compared.", "Without spin–orbit coupling, the gap in r²SCAN+rVV10 of a compound of Pb, Bi or Po can be far wider than the real one, as it is in PbTe and Bi₂Te₃.", "With spin–orbit coupling a gap in r²SCAN+rVV10 is usually too narrow, so it needn't be nearer the real one than the gap without."], "structure": {"cell": {"a": 4.37, "c": 104.721}, "sites": [["Ge", "3a", 0, 0, 0], ["Bi", "6c", 0, 0, 0.2365], ["Bi", "6c", 0, 0, 0.2979], ["Bi", "6c", 0, 0, 0.4693], ["Te", "6c", 0, 0, 0.0519], ["Te", "6c", 0, 0, 0.1164], ["Te", "6c", 0, 0, 0.1809], ["Te", "6c", 0, 0, 0.349], ["Te", "6c", 0, 0, 0.4137]], "relaxed_in": "r²SCAN+rVV10", "before_relaxation": {"source": "a guess, made by putting other elements into a known structure and scaling its cell", "space_group": "R-3m", "cell": {"a": 4.491, "c": 102.347}, "sites": [["Ge", "3a", 0, 0, 0], ["Bi", "6c", 0, 0, 0.2354], ["Bi", "6c", 0, 0, 0.2946], ["Bi", "6c", 0, 0, 0.4702], ["Te", "6c", 0, 0, 0.0546], ["Te", "6c", 0, 0, 0.1174], ["Te", "6c", 0, 0, 0.1801], ["Te", "6c", 0, 0, 0.3525], ["Te", "6c", 0, 0, 0.415]]}}, "values": {"formation_energy_eV_per_atom": -0.24, "energy_above_hull_meV_per_atom": 7, "cohesive_energy_eV_per_atom": 2.85, "band_gap_eV": 0.76, "gap_is_direct": true, "least_direct_gap_eV": 0.76, "density_g_per_cm3": 7.49, "volume_Å3_per_atom": 33.95, "magnetic_order": "none", "formation_energy_with_spin_orbit_eV_per_atom": -0.17, "band_gap_with_spin_orbit_eV": 0.0, "states_at_fermi_level_with_spin_orbit_per_eV_per_atom": null, "dimensions_of_bonding": 2, "is_polar": false, "nearest_neighbours_Å": {"Ge–Te": 3.01, "Bi–Te": 3.06}, "neighbours": {"Ge": "6 Te at 3.01 Å [GeTe₆ octahedron, angles 87 to 93°]", "Bi1, Bi2 and Bi3": "6 Te at 3.06 to 3.27 Å [BiTe₆ octahedron, angles 84 to 92°]", "Te1, Te3 and Te5": "3 Bi at 3.06 Å", "Te2": "6 Bi at 3.25 Å", "Te4": "3 Ge at 3.01 Å and 3 Bi at 3.27 Å"}, "lowest_mixture_of_other_formulas": [{"formula": "Bi2Te3", "space_group": "R-3m", "share_of_atoms": 0.784, "formation_energy_eV_per_atom": -0.268, "structure_is_from": "the Materials Project"}, {"formula": "BiGeTe3", "space_group": "P-31m", "share_of_atoms": 0.196, "formation_energy_eV_per_atom": -0.189, "structure_is_by_analogy": true}, {"formula": "Ge", "share_of_atoms": 0.02}], "energy_above_that_mixture_meV_per_atom": 7}, "measured": ["Measured: density 7.769 g/cm³ (trigonal, calculated from lattice parameters).", "Measured: density 7.769 g/cm³ (trigonal, from X-ray cell).", "Measured: formation enthalpy -312.8 kJ/mol (powder, 298 K, EMF of concentration cells)."], "notes_on_the_results": {"notes": ["DFT reaches this structure both by itself and after a learned potential has taken the relaxation's first steps. No distortion of lower symmetry was looked for, except any that an order of spins or orbitals brings, so the crystal may be unstable against one.", "The values with spin–orbit coupling rest on a further run, with no atom moved. All the others leave it out. In our tests on four compounds of Pb, formation energies lay 0.12 eV per atom below measured enthalpies on average without the coupling, and 0.03 below with it. Its states at the Fermi level have no value with spin–orbit coupling, since the mesh of k-points doesn't resolve so few.", "Through its 6 Te, Ge shares edges with 6 Ge and 6 Bi, and corners with 6 Bi. Through their 6 Te, Bi1 and Bi3 each share edges with 9 Bi, and corners with 3 Bi (Bi–Te–Bi 180°). Through its 6 Te, Bi2 shares edges with 3 Ge and 6 Bi, and corners with 3 Ge.", "The strongest bonds, judged by their lengths, form layers, and the shortest contact between those is Te–Te at 3.90 Å.", "No moments survive from a start with parallel spins.", "The band gap is direct, at the zone-boundary point k = (0, 0, 1.5). Here k is in the reciprocal axes of the conventional cell.", "With spin–orbit coupling any gap is at most 0.03 eV."]}, "run_times": {"relaxation_and_ground_state": ["The learned potential PET-MAD, first guess at the structure, which DFT may not use (17 atoms): 17 s on 4 vCPUs (AMD EPYC).", "r²SCAN+rVV10 single point (17 atoms, 49 k-points, spin-polarised): 16 s on 16 vCPUs (AMD EPYC).", "r²SCAN+rVV10 single point, 2 runs (17 atoms): 15 s (49 k-points) and 39 s (25 k-points, spin-polarised) on 4 vCPUs (AMD EPYC).", "r²SCAN+rVV10 relaxation, 4 runs (17 atoms): from 11 s (25 k-points, 5 steps) to 22 s (100 k-points, 4 steps) on 16 vCPUs (AMD EPYC), summing to 62 s.", "r²SCAN+rVV10 single point with band energies (17 atoms, 49 k-points, bands at 35 k-points): 14 s on 16 vCPUs (AMD EPYC).", "r²SCAN+rVV10 single point with band energies (17 atoms, 49 k-points, bands at 3 k-points): 15 s on 4 vCPUs (AMD EPYC).", "r²SCAN+rVV10+SOC single point with band energies (17 atoms, 49 k-points, bands at 9 k-points): 31 s on 16 vCPUs (AMD EPYC).", "r²SCAN+rVV10+SOC single point with density of states (17 atoms, 49 k-points, 392-point k-mesh for the density of states): 8.1 min on 16 vCPUs (AMD EPYC).", "Together these used 2.8 vCPU-hours."]}}